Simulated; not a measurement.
{"series": "Mo(PF3)* → Mo* + PF3*, on the clean faces of conductors", "what_changes": "the face", "about": "These values are gathered from the members' own records, and the series may have further members that aren't given here. A pair of members is compared in the methods that have both. The methods disagree on it if two put it in opposite orders, each by more than any stated margin, and it's otherwise too close to tell if one is within that margin. Signs are counted likewise. A percentage is null where the mean size is within the margin. Agreement between methods doesn't show that they're right.", "quantities": [{"quantity": "the reaction's energy, in eV", "methods_and_checks": ["Plane-wave PAW DFT. rev-vdW-DF2 made the structures and vibrations, from starts that learned potentials proposed, and r²SCAN+rVV10, optB88-vdW and RPBE are single points on those structures. optB88-vdW is close kin to rev-vdW-DF2, so their agreement shows little, and RPBE has no dispersion, so it binds large fragments too weakly. A star marks what is adsorbed. Each fragment is alone in its cell on a clean face, where a film that grows is crowded and rough. Energies are electronic, with no zero-point energy unless they say so. Against 9 binding energies of H, O and small molecules on Ru, Rh and Ir, derived from measurements, the mean absolute error was 0.33 eV (29% of the mean size) in rev-vdW-DF2, 0.49 (43%) in r²SCAN+rVV10, 0.33 (29%) in optB88-vdW and 0.29 (25%) in RPBE. In rev-vdW-DF2, all of them were too strong. RPBE's error is mostly that of NH₃ and two alkanes, which it binds too weakly or not at all. In rev-vdW-DF2, 7 differences between them of over 0.2 eV (0.61 on average) were 25% off, and 100% had the right sign. So rev-vdW-DF2 missed our pass mark (0.2 eV and 25%, with differences under 50% off and 85% right in sign). Trends between faces are barely tested. No measured case had a halogen, a precursor or a large ligand, or was on Mo or a compound. In all 26 whole reactions that were checked against tabulated enthalpies (of metal halides, carbonyls and RuO₄), all four methods put the way from the gaseous precursor to the film too far uphill, by a mean 1.6 to 1.9 eV a molecule (47% to 57% of the mean size). Their spread doesn't show this error, and how it's shared among the steps is unknown."], "members": [{"member": "Mo(110)", "r²SCAN+rVV10": 0.32, "optB88-vdW": 0.24, "RPBE": 0.25}, {"member": "Mo₃Si(110)", "rev-vdW-DF2": -0.04, "r²SCAN+rVV10": -0.06, "optB88-vdW": -0.01, "RPBE": 0.08}, {"member": "Mo₅Si₃(110)", "note": "Mo(PF3)* has a ligand that touches its Mo only by another atom than the usual P, which is 3.36 Å away.", "rev-vdW-DF2": 0.34, "r²SCAN+rVV10": 0.36, "optB88-vdW": 0.34, "RPBE": 0.23}, {"member": "hexagonal MoSi₂(10-11)", "rev-vdW-DF2": 0.19, "r²SCAN+rVV10": 0.33, "optB88-vdW": 0.17, "RPBE": 0.48}, {"member": "tetragonal MoSi₂(110)", "note": "Mo(PF3)* has a ligand that touches its Mo only by another atom than the usual P, which is 3.73 Å away.", "rev-vdW-DF2": 0.06, "r²SCAN+rVV10": 0.13, "optB88-vdW": 0.05, "RPBE": -0.02}, {"member": "tetragonal MoSi₂(112)", "rev-vdW-DF2": 1.21, "r²SCAN+rVV10": 1.28, "optB88-vdW": 1.22, "RPBE": 1.43}, {"member": "β-Mo₂N(001)", "r²SCAN+rVV10": 0.39, "optB88-vdW": 0.27, "RPBE": 0.28}]}, {"quantity": "the barrier, as the rise from the reactants to the highest of them, the top and the products, in eV", "methods_and_checks": ["Plane-wave PAW DFT. rev-vdW-DF2 made the structures and vibrations, from starts that learned potentials proposed, and r²SCAN+rVV10, optB88-vdW and RPBE are single points on those structures. optB88-vdW is close kin to rev-vdW-DF2, so their agreement shows little, and RPBE has no dispersion, so it binds large fragments too weakly. A star marks what is adsorbed. Each fragment is alone in its cell on a clean face, where a film that grows is crowded and rough. Energies are electronic, with no zero-point energy unless they say so. Against 15 barriers of small molecules on Ru, Rh, Ir and NiAl, derived from measurements (three are those of functionals that match molecular beams, one of them RPBE), the mean absolute error was 0.41 eV (46% of the mean size) in rev-vdW-DF2, 0.50 (55%) in r²SCAN+rVV10, 0.35 (39%) in optB88-vdW and 0.16 (18%) in RPBE. On average rev-vdW-DF2 put the 7 from the gas 0.56 eV (77%) too low, the 5 splittings on the surface 0.29 eV (31%) too low and the 3 recombinations 0.28 eV (22%) too high. In rev-vdW-DF2, 29 differences between them of over 0.2 eV (0.87 on average) were 58% off, and 86% had the right sign. So rev-vdW-DF2 missed our pass mark (0.2 eV and 25%, with differences under 50% off and 85% right in sign). RPBE met it. Trends between faces are barely tested. No measured case had a halogen, a precursor or a large ligand, or was on Mo or a silicide. In all 26 whole reactions that were checked against tabulated enthalpies (of metal halides, carbonyls and RuO₄), all four methods put the way from the gaseous precursor to the film too far uphill, by a mean 1.6 to 1.9 eV a molecule (47% to 57% of the mean size). Their spread doesn't show this error, and how it's shared among the steps is unknown."], "members": [{"member": "Mo(110)", "note": "On the lowest proposed path DFT found no saddle, and its start relaxed straight to the products.", "r²SCAN+rVV10": 0.33, "optB88-vdW": 0.24, "RPBE": 0.25}, {"member": "Mo₃Si(110)", "note": "In DFT a rough band between a minimum of the reactants and one of the products showed no saddle above both, so the top is the highest minimum on it.", "rev-vdW-DF2": 1.15, "r²SCAN+rVV10": 1.32, "optB88-vdW": 1.11, "RPBE": 1.02}, {"member": "Mo₅Si₃(110)", "note": "Mo(PF3)* has a ligand that touches its Mo only by another atom than the usual P, which is 3.36 Å away.", "rev-vdW-DF2": 1.21, "r²SCAN+rVV10": 1.28, "optB88-vdW": 1.13, "RPBE": 1.1}, {"member": "hexagonal MoSi₂(10-11)", "note": "On the lowest proposed path DFT couldn't converge this step's saddle, so the barrier is only an estimate, which may be too high or too low.", "rev-vdW-DF2": 1.17, "r²SCAN+rVV10": 1.33, "optB88-vdW": 1.11, "RPBE": 1.03}, {"member": "tetragonal MoSi₂(110)", "note": "Mo(PF3)* has a ligand that touches its Mo only by another atom than the usual P, which is 3.73 Å away. On a rigid slab the saddle has no imaginary mode, so its lowest one is left out of the rates.", "rev-vdW-DF2": 0.19, "r²SCAN+rVV10": 0.18, "optB88-vdW": 0.18, "RPBE": 0.07}, {"member": "tetragonal MoSi₂(112)", "rev-vdW-DF2": 1.36, "r²SCAN+rVV10": 1.59, "optB88-vdW": 1.29, "RPBE": 1.43}, {"member": "β-Mo₂N(001)", "note": "Further bonds part past its top.", "r²SCAN+rVV10": 0.39, "optB88-vdW": 0.27, "RPBE": 0.36}]}]}